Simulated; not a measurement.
{"formula": "BaAu2GeSeS3", "space_group": "P1", "property": "orbital make-up of the electronic states", "method": {"name": "r²SCAN+rVV10, with Löwdin's projections of the states", "program": "our DFT code", "known_error": "In our tests on 61 crystals, our DFT code and VASP agreed within 0.05 eV on a centre and 1 point on a share nine times in ten, but another choice of orbitals often changes a share by 10 to 60% of itself, and typically moves a centre by 0.1 eV, or by 0.3 for an early metal's d and 0.7 for a metal's p."}, "notes": ["Our DFT code projects the states on free atoms' orbitals, made orthogonal by Löwdin's method, and our own script averages over energy, so counts and shares are approximate.", "A shell's centre is the mean energy of the middle 80% of its filled states, over all its element's atoms, and its marks are the means around their 10% and 90% points. Its count includes its share of the bonds, so a formally empty shell has one too.", "Energies are from the valence-band top, and states are counted down to −12 eV, or −17 for Ba 5p, Ge 4s, Ge 4p, Se 4p and S 3p. A shell may have gaps between its marks, so its centre is a mean and needn't be a level. Weight in a distant band can pull a mark far out, and the centre too.", "The shares of the highest filled and the lowest empty state are means over any states that are degenerate with them. Those within 0.3 eV can differ, since a flatter band nearby can outweigh that state.", "The rest of the states lies in shells that aren't named, such as most elements' outer s, or in no orbital, as between the atoms. At the lowest empty state it is so large that the named shells are a poor description. Most metals' empty p shells aren't projected on, so their neighbours' counts and shares take in part of that weight.", "The empty d shell of Ba is projected on for the shares, and not for the counts.", "The d shell of Ba is wide enough to take in part of the neighbours' states, so its weight in the filled states can be too high.", "These states are calculated without spin–orbit coupling, which would split Au 5d, Ba 5p and Se 4p."], "caution": "The crystal's structure or ground state is in some doubt; see the notes after the results.", "structure": {"cell": {"a": 6.446, "b": 6.433, "c": 6.47, "alpha": 77.91, "beta": 59.81, "gamma": 61.16}, "sites": [["Ba", "1a", 0, 0, 0], ["Au", "1a", 0.4932, 0.3255, 0.6812], ["Au", "1a", 0.5015, 0.6955, 0.3339], ["Ge", "1a", 0.9923, 0.502, 0.512], ["Se", "1a", 0.3791, 0.4968, 0.1607], ["S", "1a", 0.0283, 0.5038, 0.8389], ["S", "1a", 0.6373, 0.8373, 0.5223], ["S", "1a", 0.9596, 0.1734, 0.5017]], "relaxed_in": "r²SCAN+rVV10", "starting_structure": "a calculated one from the Open Quantum Materials Database"}, "values": {"filled_shells": {"Ba 5p": {"electrons_per_atom": 6.0, "centre_eV": -13.43, "lower_mark_eV": -14.1, "upper_mark_eV": -13.0}, "Au 5d": {"electrons_per_atom": 9.6, "centre_eV": -3.66, "lower_mark_eV": -5.4, "upper_mark_eV": -1.9}, "Ge 4s": {"electrons_per_atom": 1.2, "centre_eV": -10.79, "lower_mark_eV": -15.2, "upper_mark_eV": -6.6}, "Ge 4p": {"electrons_per_atom": 2.2, "centre_eV": null, "lower_mark_eV": null, "upper_mark_eV": -2.8}, "Se 4p": {"electrons_per_atom": 4.7, "centre_eV": -3.32, "lower_mark_eV": -6.3, "upper_mark_eV": -1.4}, "S 3p": {"electrons_per_atom": 4.8, "centre_eV": -3.65, "lower_mark_eV": -6.6, "upper_mark_eV": -1.6}}, "shares_within_0.3_eV_of_the_valence_band_top_percent": {"Au 5d": 28, "S 3p": 28, "Se 4p": 12, "Ge 4p": 2, "Ba 5d": 1, "the rest": 29}, "shares_within_0.3_eV_of_the_conduction_band_bottom_percent": {"Ba 5d": 26, "S 3p": 19, "Ge 4s": 17, "Se 4p": 7, "Au 5d": 5, "Ge 4p": 1, "the rest": 26}, "shares_of_the_highest_filled_state_percent": {"S 3p": 27, "Au 5d": 27, "Se 4p": 11, "Ge 4p": 1, "the rest": 32}, "shares_of_the_lowest_empty_state_percent": {"Ba 5d": 29, "S 3p": 8, "Ge 4s": 8, "Au 5d": 6, "Se 4p": 4, "the rest": 45}}, "ground_state": {"method": "r²SCAN+rVV10", "program": "our DFT code", "energy_above_hull_meV_per_atom": 32, "magnetic_order": "none"}, "notes_on_the_results": {"notes": ["Part of Ge 4p lies far down, among the s bands, which pull its lower mark down to −14.0 eV, and can pull its centre too, which comes out at −7.16 eV, so neither is given as a value.", "The highest energy at which Ba 5p holds most of the states is −12.79 eV, and the next band begins 3.80 eV above that.", "The remaining notes are on the crystal's structure and ground state.", "At its size, the gap in r²SCAN+rVV10 is typically 20 to 40% too narrow, by our tests, and can be under half the real one."]}, "run_times": {"this_property": ["Our DFT code, r²SCAN+rVV10 single point with density of states, 2 runs (8 atoms, 180 k-points, 1,100-point k-mesh for the density of states): 53 to 91 s each on 16 vCPUs (AMD EPYC).", "Of these, the runs added for the analysis of the shells (methods run: r²SCAN+rVV10) used 14 vCPU-minutes.", "Of these, the runs added for the analysis of the band edges (methods run: r²SCAN+rVV10) used 24 vCPU-minutes.", "A calculation may also rest on runs that weren't added for it."]}}